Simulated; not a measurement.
{"formula": "SrY2S4", "space_group": "Cmcm", "property": "point defect", "of": {"defect": "Cl on S's site", "site": ["S", "4c", 0, 0.4491, 0.25]}, "method": {"name": "r²SCAN+rVV10 supercell at one k-point, searched from several starting structures in PBEsol, corrected for its size, and set against HSE06's band edges", "program": "VASP 6.6.1, with our DFT code for the band edges and the permittivity, and pydefect 0.10.1 for the correction"}, "notes": ["Only the nearest neighbours are listed, so longer bonds may be left out.", "The remaining notes are on the crystal's structure and ground state.", "The gap in r²SCAN+rVV10 is typically 20 to 30% too narrow, by our tests."], "caution": "Some of these results are doubtful; see the notes after them.", "values": {"host_band_gap_eV": 2.24, "stable_charges": [1, 0], "transition_levels": [{"charges": "+1/0", "above_valence_band_eV": 2.22, "below_conduction_band_eV": 0.02, "kind": "shallow donor"}], "formation_energy_with_fermi_level_at_valence_band_top_eV": {"+1": -2.31, "0": -0.09}, "formation_energy_with_fermi_level_in_mid_gap_eV": -1.19, "growth_for_these_energies": {"favours_the_defect": "most", "chemical_potentials_from_elements_at_0_K_eV": {"Cl": -3.36, "S": -2.92}, "in_equilibrium_with": ["solid SrS from the Materials Project", "solid SrCl₂ from the Materials Project", "solid Y₅S₆ from Alexandria"]}}, "structure": {"cell": {"a": 3.956, "b": 12.995, "c": 13.351}, "sites": [["Sr", "4c", 0, 0.1124, 0.25], ["Y", "8f", 0, 0.3657, 0.0692], ["S", "4a", 0, 0, 0], ["S", "4c", 0, 0.4491, 0.25], ["S", "8f", 0, 0.2701, 0.615]], "relaxed_in": "r²SCAN+rVV10", "starting_structure": "a calculated one from the Alexandria database"}, "ground_state": {"method": "r²SCAN+rVV10", "program": "our DFT code", "energy_above_hull_meV_per_atom": 15, "magnetic_order": "none"}, "notes_on_the_results": {"notes": ["Charges from +1 to −1 were calculated, in a supercell of 70 atoms whose images lie 11.8 Å apart. There, at one mean-value k-point, away from Γ, VASP relaxed twelve defect structures with PBEsol, and then, with r²SCAN+rVV10, the best at each charge that the defect held. A relaxation stops, often at its first step in the second functional, once it is predicted to gain under 4 meV more in the first or 8 meV in the second, and that gain is counted. One that runs out of steps may have up to 50 meV left. The size correction (after Kumagai and Oba) uses a static permittivity of 14 to 34 by axis. Of three sites it is on the one that is lowest at a charge of +1, by 0.47 and 0.71 eV in PBEsol. Its other charges were started only there, and on another site its levels may differ.", "Aligned by the mean electrostatic potential, HSE06's valence-band top lies 0.38 eV below r²SCAN+rVV10's, and its conduction-band bottom 0.16 eV above r²SCAN+rVV10's, whose gap is 1.70 eV with the supercell's settings. Unless it is said below, a deep level stays put while those edges move, so its depth changes by that edge's shift.", "The level (+1/0) is shallow: no deeper state of its electron was found by a search that began in PBEsol, and a hydrogen-like model with a calculated band mass of 0.54 free-electron masses binds it by roughly 0.02 eV.", "At a charge of +1, it has 2 Y at 2.81 Å and 2 Sr at 2.99 Å, where S had 2 Y at 2.65 Å and 2 Sr at 2.90 Å.", "At a charge of −1 the extra electrons spread widely from each of the search's usual starting structures that settled in PBEsol, whose conduction band lies too low. So four distorted starting structures were relaxed again at a k-point where that band lies 0.47 eV higher. None gave a settled structure with those electrons localised in the gap. A DX centre isn't ruled out.", "Cl₂ is taken as no richer than at 1000 K and 1 bar, and all else is at 0 K. When neutral it costs about nothing, so it mixes freely with the host.", "The remaining notes are on the crystal's structure and ground state.", "The crystal lies 15 meV per atom above another structure of this formula, one from the Materials Project in space group Pnma."], "on_the_method": {"known_error": "Twenty donors' levels were 0.15 eV from measured ones on average, but the seven deeper than 0.1 eV were 0.4 off and the worst 1.4; formation energies were 0.5 eV off for Schottky and Frenkel pairs, nearly all in halides, and a like calculation of neutral oxygen vacancies was 0.8 eV off."}}, "run_times": {"this_property": ["Our DFT code, r²SCAN single point, 2 runs (14 atoms): 8 s (24 k-points) and 19 s (180 k-points) on 4 vCPUs (AMD EPYC).", "Our DFT code, r²SCAN single point with band energies (14 atoms, 24 k-points, bands at 82 k-points): 12 s on 16 vCPUs (AMD EPYC).", "Our DFT code, r²SCAN single point with band energies, 3 runs (14 atoms): from 11 s (24 k-points, bands at 10 k-points) to 17 s (96 k-points, bands at 4 k-points) on 4 vCPUs (AMD EPYC), summing to 42 s.", "Our DFT code, HSE06 single point with band energies (14 atoms, 24 k-points, bands at 1 k-point): 65 s on 16 vCPUs (AMD EPYC).", "Our DFT code, r²SCAN DFPT Γ-point phonons, permittivity and Born charges with their ground state (14 atoms, 48 k-points, further k-points of its own for the field's response): 69 s on 16 vCPUs (AMD EPYC).", "Our DFT code, r²SCAN DFPT Γ-point phonons with their ground state (14 atoms, 192 k-points): 68 s on 16 vCPUs (AMD EPYC).", "pydefect, finite-size charge corrections, 11 runs: 2 to 4 s each on 4 vCPUs, summing to 28 s.", "Its runs, timed or not, include those on the perfect crystal, and any on an element, but not those behind its hull of competing phases."]}}